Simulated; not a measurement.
{"formula": "HgCd(SCN)4", "space_group": "I-4", "property": "refractive index and optical absorption", "method": {"name": "r²SCAN by independent particles, moved to HSE06's gap, without excitons, local fields, phonons or spin–orbit coupling", "program": "dft", "known_error": "In our tests on 54 crystals with direct gaps over 1.2 eV, it missed the refractive index measured below the gap by 3% on average, while Abbe numbers were about a quarter too high, and absorption near the edge was often only half the measured."}, "notes": ["Local fields, which are strong in a molecule or a molecular ion, would lower the index most along its bonds, and can halve the birefringence. If p, d or f levels of Hg form a band edge, spin–orbit coupling mixes them, which can brighten a weak or forbidden transition, though not one that parity forbids, and can shrink the spread between polarisations.", "The onsets share the error of HSE06's gap. In our tests on 150 semiconductors to which it gave 1 to 4 eV, HSE06 missed the measured gap by 0.3 eV on average, and was up to about 1 eV too narrow in ionic ones.", "The remaining notes are on the crystal's structure and ground state.", "The gap in r²SCAN is typically 20 to 30% too narrow, by our tests."], "values": {"refractive_index_at_long_wavelengths": 1.96, "electronic_permittivity": 3.85, "refractive_index_at_589_nm": 2.04, "refractive_index_at_589_nm_by_polarisation": {"across c": 2.13, "along c": 1.84}, "birefringence_at_long_wavelengths": 0.247, "birefringence_at_589_nm": 0.29, "abbe_number": 16, "onset_of_direct_absorption_at_1_per_μm_eV": 3.79, "onset_above_band_gap_eV": 0.19, "onset_of_direct_absorption_at_10_per_μm_eV": 3.89, "direct_absorption_at_589_nm_per_μm": 0, "efficiency_of_an_ideal_solar_cell_0.5_μm_thick_by_direct_absorption_percent": 0.3}, "measured": ["Measured: refractive index 1.9814 (single crystal, at 589.3 nm, in the basal plane, 293 K).", "Measured: refractive index 1.8069 (single crystal, at 435.8 nm, along c, 293 K).", "Measured: refractive index 1.9636 (single crystal, at 656.3 nm, in the basal plane, 293 K).", "Measured: refractive index 2.073 (single crystal, at 435.8 nm, in the basal plane, 293 K).", "Measured: refractive index 1.7439 (single crystal, at 706.5 nm, along c, 293 K).", "Measured: refractive index 1.728 (at 1060 nm, along c, 300 K).", "Measured: refractive index 2.003 (at 530 nm, in the basal plane, 300 K)."], "structure": {"cell": {"a": 11.626, "c": 4.241}, "sites": [["Hg", "2a", 0, 0, 0], ["Cd", "2c", 0, 0.5, 0.25], ["C", "8g", 0.0826, 0.2635, 0.8651], ["N", "8g", 0.0509, 0.3489, 0.98], ["S", "8g", 0.1292, 0.1457, 0.6967]], "relaxed_in": "r²SCAN", "starting_structure": "a calculated one from the Materials Project"}, "ground_state": {"method": "r²SCAN", "program": "dft", "energy_above_hull_meV_per_atom": 306, "magnetic_order": "none"}, "notes_on_the_results": {"notes": ["Every transition is moved up by 0.81 eV, which makes the least direct gap 3.73 eV, as in HSE06. The band gap in HSE06 is 3.60 eV, and without phonons nothing is absorbed between the two.", "The transition across r²SCAN's least direct gap, at Γ, is weak: its Kane energy 2|p|²/m is 0.16 eV, as a mean over polarisations (0.00 across c and 0.49 along c). The first transition at that point whose mean Kane energy is 1 eV or more lies 0.63 eV higher.", "Some polarisation reaches 1 per μm at 3.74 eV, and at 3.83 eV all of them do, a spread of 0.09 eV. By axis, it is first reached at 3.83 eV across c and 3.74 eV along c.", "Up to 11 eV, the mean ε₂, smoothed by 0.1 eV, has peaks of 2.4 at 4.2 eV, 6.5 at 4.7 eV, 6.9 at 6.3 eV and 2.7 at 8.3 eV."]}, "run_times": {"this_property": ["HSE06 single point with band energies (14 atoms, 40 k-points, bands at 3 k-points): 26 s on 16 vCPUs (AMD EPYC).", "r²SCAN single point with independent-particle optics (14 atoms, 81 k-points, 106 bands, k·p interpolation between the k-points): 37 s on 4 vCPUs (AMD EPYC).", "r²SCAN single point with independent-particle optics (14 atoms, 81 k-points, 1 k-point for the optics, 26 empty bands): 18 s on 4 vCPUs (AMD EPYC).", "Together these used 11 vCPU-minutes."]}}